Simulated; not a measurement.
{"formula": "TbPdAl", "space_group": "Pnma", "property": "orbital make-up of the electronic states", "method": {"name": "r²SCAN, with Löwdin's projections of the states", "program": "our DFT code", "known_error": "In our tests on 61 crystals, our DFT code and VASP agreed within 0.05 eV on a centre and 1 point on a share nine times in ten, but another choice of orbitals often changes a share by 10 to 60% of itself, and typically moves a centre by 0.1 eV, or by 0.3 for an early metal's d and 0.7 for a metal's p."}, "notes": ["Our DFT code projects the states on free atoms' orbitals, made orthogonal by Löwdin's method, and our own script averages over energy, so counts and shares are approximate.", "A shell's centre is the mean energy of the middle 80% of its filled states, over all its element's atoms, and its marks are the means around their 10% and 90% points. Its count includes its share of the bonds, so a formally empty shell has one too.", "Energies are from the Fermi level, and states are counted down to −12 eV, or −17 for Tb 5d and Al 3p. A shell may have gaps between its marks, so its centre is a mean and needn't be a level. Weight in a distant band can pull a mark far out, and the centre too.", "Densities of states are of both spins, and are converged to about 5%, except beside narrow peaks and in dips. Those at the Fermi level are averaged over about 0.1 eV, so beside a steep edge they take in its tail.", "The rest of the states lies in shells that aren't named, such as most elements' outer s, or in no orbital, as between the atoms. Most metals' empty p shells aren't projected on, so their neighbours' counts and shares take in part of that weight.", "The d shell of Tb is wide enough to take in part of the neighbours' states, so its weight in the filled states and at the Fermi level can be too high.", "The remaining notes are on the crystal's structure and ground state.", "Tb is calculated as trivalent, with its 4f electrons held in the core, so their moment and levels are left out. Its PAW file is pslibrary's, regenerated with an added f projector that was set by agreement with VASP."], "structure": {"cell": {"a": 6.909, "b": 4.446, "c": 7.742}, "sites": [["Tb", "4c", 0.0356, 0.25, 0.179], ["Pd", "4c", 0.2725, 0.25, 0.8811], ["Al", "4c", 0.1414, 0.25, 0.5622]], "relaxed_in": "r²SCAN", "starting_structure": "a calculated one from the Materials Project"}, "values": {"filled_shells": {"Tb 5d": {"electrons_per_atom": 2.1, "centre_eV": -2.55, "lower_mark_eV": -5.6, "upper_mark_eV": -0.5}, "Pd 4d": {"electrons_per_atom": 9.2, "centre_eV": -3.93, "lower_mark_eV": -4.8, "upper_mark_eV": -2.9}, "Al 3p": {"electrons_per_atom": 2.3, "centre_eV": -2.74, "lower_mark_eV": -5.5, "upper_mark_eV": -0.6}}, "states_at_the_fermi_level_per_eV_per_atom": 0.43, "mean_states_per_eV_per_atom_in_ranges_from_the_fermi_level": {"−1.5 to 0 eV": 0.48, "−0.3 to 0 eV": 0.36, "0 to 0.3 eV": 0.48, "0 to 1.5 eV": 0.7}, "shares_at_the_fermi_level_percent": {"Tb 5d": 43, "Al 3p": 32, "Pd 4d": 9, "the rest": 15}, "states_at_the_fermi_level_per_eV_per_atom_of_its_element": {"Tb 5d": 0.56, "Pd 4d": 0.12, "Al 3p": 0.42}}, "ground_state": {"method": "r²SCAN", "program": "our DFT code", "energy_above_hull_meV_per_atom": 0, "magnetic_order_without_4f_moments": "none"}, "notes_on_the_results": {"notes": ["Within 1.5 eV of the Fermi level the density of states, per eV and atom and averaged over about 0.1 eV, is highest (1.20) at +1.25 eV. Within 1.5 eV of the Fermi level it is lowest (0.28) at −0.35 eV."]}, "run_times": {"this_property": ["Our DFT code, r²SCAN single point with density of states (12 atoms, 200 k-points, 1,350-point k-mesh for the density of states): 31 s on 16 vCPUs (AMD EPYC)."]}}